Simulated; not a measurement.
{"formula": "BiVO3F", "space_group": "P2_1/c", "property": "Bader charges", "method": {"name": "r²SCAN+U (U = 1 eV on V), with Bader's analysis of the density", "program": "our DFT code", "known_error": "In our tests on over 100 crystals, our DFT code's and VASP's mean charges of an element differed by 0.01 e in the median, and by about 0.3 e at most, in perchlorates, where our DFT code's match a calculation with all the electrons."}, "notes": ["Sites are numbered by element in the order of the structure's list, and are given only where an element's atoms differ by 0.05 e or more.", "A Bader charge is not an oxidation state: in a salt it's usually smaller, and in an alloy it also counts how the atoms share the space.", "Our own script averages the atoms' charges, and gives any maximum of the density on a bond between two like atoms of a non-metal or metalloid to those atoms.", "The values leave out spin–orbit coupling.", "The remaining notes are on the crystal's structure and ground state.", "r²SCAN+U can choose the wrong magnetic order, or give one to a crystal that really has none.", "A U can give moments to a compound with one d electron that really has none, as it does the metal SrVO₃, and VO₂, whose ions really pair."], "caution": "The crystal's structure or ground state is in some doubt; see the notes after the results.", "values": {"mean_charges_e": {"Bi": 2.05, "V": 2.18, "O": -1.15, "F": -0.79}, "charges_of_unlike_sites_e": {"O1": -1.03, "O2": -1.19, "O3": -1.23}, "mean_basin_volumes_Å3": {"Bi": 19.2, "V": 7.2, "O": 14.6, "F": 12.7}}, "structure": {"cell": {"a": 5.285, "b": 4.962, "c": 13.217, "beta": 107.32}, "sites": [["Bi", "4e", 0.222, 0.2026, 0.1684], ["V", "4e", 0.3717, 0.2222, 0.428], ["O", "4e", 0.0779, 0.1234, 0.3506], ["O", "4e", 0.3987, 0.0766, 0.5673], ["O", "4e", 0.4611, 0.0987, 0.8079], ["F", "4e", 0.2634, 0.5581, 0.4855]], "relaxed_in": "r²SCAN+U (U = 1 eV on V)", "starting_structure": "a calculated one from the Open Quantum Materials Database"}, "ground_state": {"method": "r²SCAN+U", "program": "our DFT code", "energy_above_hull_meV_per_atom": 3, "magnetic_order": "ferromagnetic", "kind_of_order_is_decided_in_this_method": false}, "notes_on_the_results": {"notes": ["The remaining notes are on the crystal's structure and ground state.", "The magnetic order is undecided, since the lowest states are too close to rank with confidence.", "The gap depends on the order: in r²SCAN+U and on the same k-points, another state, with opposed spins and no net moment, has a gap that is 0.13 eV wider."]}, "run_times": {"this_property": ["Our DFT code, r²SCAN+U single point with Bader charges (24 atoms, 128 k-points, spin-polarised): 55 s on 16 vCPUs (AMD EPYC)."]}}